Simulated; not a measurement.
{"formula": "Zn4Ga3Al", "space_group": "C2/m", "property": "electric field gradients and quadrupole couplings", "method": {"name": "r²SCAN", "program": "dft", "known_error": "In our tests on 74 crystals, 83 quadrupole couplings of various elements lay typically 10% from the measured ones, and within 25% four times in five, though small ones can be far off."}, "notes": ["The gradients are for atoms at rest. Vzz is the tensor's principal value of largest size. A coupling is the size of eQVzz/h, for the isotope's tabulated quadrupole moment Q (Stone, IAEA, INDC(NDS)-0833, 2021). A site's number counts its element's sites in the structure's order."], "caution": "Some of these results are doubtful; see the notes after them.", "structure": {"cell": {"a": 16.839, "b": 2.738, "c": 5.912, "beta": 91.73}, "sites": [["Zn", "4i", 0.124, 0, 0.4015], ["Zn", "4i", 0.2771, 0, 0.3307], ["Ga", "2a", 0, 0, 0], ["Ga", "4i", 0.1615, 0, 0.9871], ["Al", "2d", 0, 0.5, 0.5]], "relaxed_in": "r²SCAN", "starting_structure": "a calculated one from the Alexandria database"}, "values": {"sites": {"Zn1": {"Vzz_1e21_V_per_m2": -2.32, "asymmetry": 0.98, "isotope": "67Zn", "quadrupole_coupling_size_MHz": 6.83, "highest_NQR_line_MHz": 1.81}, "Zn2": {"Vzz_1e21_V_per_m2": -2.49, "asymmetry": 0.63, "isotope": "67Zn", "quadrupole_coupling_size_MHz": 7.34, "highest_NQR_line_MHz": 2.07}, "Ga1": {"Vzz_1e21_V_per_m2": 5.22, "asymmetry": 0.12, "isotope": "69Ga", "quadrupole_coupling_size_MHz": 21.6, "highest_NQR_line_MHz": 10.8}, "Ga2": {"Vzz_1e21_V_per_m2": -6.69, "asymmetry": 0.71, "isotope": "69Ga", "quadrupole_coupling_size_MHz": 27.7, "highest_NQR_line_MHz": 15.0}, "Al": {"Vzz_1e21_V_per_m2": 4.33, "asymmetry": 0.45, "Vzz_axis": "at 90° to its shortest bond (to Zn)", "isotope": "27Al", "quadrupole_coupling_size_MHz": 15.4, "highest_NQR_line_MHz": 4.44}}}, "ground_state": {"method": "r²SCAN", "program": "dft", "energy_above_hull_meV_per_atom": 90, "magnetic_order": "none"}, "notes_on_the_results": {"notes": ["By Löwdin's projections, Al's p orbital along the axis of Vzz holds 0.58 electrons, and the two across it 0.98 each on average. These counts move charge from anions to cations, so they compare only between sites with like neighbours, and to about 0.03 electron. In our tests such counts followed large changes of a gradient, but not always those of about 10%.", "At Zn1, Zn2, Ga1 and Ga2, a coarser mesh of k-points may change the gradient by up to a quarter, or by 0.04 × 10²¹ V/m² where it is small.", "Where the asymmetry is near 1, Vzz's sign and axis say little.", "The remaining notes are on the crystal's structure and ground state.", "The crystal's relaxation moved far from the starting structure."]}, "run_times": {"this_property": ["r²SCAN single point with electric field gradients, 2 runs (8 atoms): 20 s (1,440 k-points) and 33 s (3,200 k-points) on 16 vCPUs (AMD EPYC).", "r²SCAN single point (8 atoms, 756 k-points): 13 s on 16 vCPUs (AMD EPYC).", "Together these used 18 vCPU-minutes."]}}